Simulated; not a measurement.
{"formula": "Ir3Zn4", "space_group": "P6_3/m", "property": "orbital make-up of the electronic states", "method": {"name": "r²SCAN, with Löwdin's projections of the states", "program": "our DFT code", "known_error": "In our tests on 61 crystals, our DFT code and VASP agreed within 0.05 eV on a centre and 1 point on a share nine times in ten, but another choice of orbitals often changes a share by 10 to 60% of itself, and typically moves a centre by 0.1 eV, or by 0.3 for an early metal's d and 0.7 for a metal's p."}, "notes": ["Our DFT code projects the states on free atoms' orbitals, made orthogonal by Löwdin's method, and our own script averages over energy, so counts and shares are approximate.", "A shell's centre is the mean energy of the middle 80% of its filled states, over all its element's atoms, and its marks are the means around their 10% and 90% points. Its count includes its share of the bonds, so a formally empty shell has one too.", "In our tests against measurement (in arXiv:1505.05245 and arXiv:2007.11150), r²SCAN put the d states of Zn and Cd 1.6 to 3.2 eV too high.", "Energies are from the Fermi level, and states are counted down to −12 eV, or −17 for Zn 3d. A shell may have gaps between its marks, so its centre is a mean and needn't be a level. Weight in a distant band can pull a mark far out, and the centre too.", "Densities of states are of both spins, and are converged to about 5%, except beside narrow peaks and in dips. Those at the Fermi level are averaged over about 0.1 eV, so beside a steep edge they take in its tail.", "The rest of the states lies in shells that aren't named, such as most elements' outer s, or in no orbital, as between the atoms. Most metals' empty p shells aren't projected on, so their neighbours' counts and shares take in part of that weight.", "These states are calculated without spin–orbit coupling, which would split Ir 5d."], "values": {"filled_shells": {"Ir 5d": {"electrons_per_atom": 8.3, "centre_eV": -2.66, "lower_mark_eV": -5.7, "upper_mark_eV": -0.5}, "Zn 3d": {"electrons_per_atom": 10.0, "centre_eV": -7.27, "lower_mark_eV": -7.9, "upper_mark_eV": -6.4}}, "states_at_the_fermi_level_per_eV_per_atom": 0.44, "mean_states_per_eV_per_atom_in_ranges_from_the_fermi_level": {"−1.5 to 0 eV": 0.93, "−0.3 to 0 eV": 0.67, "0 to 0.3 eV": 0.25, "0 to 1.5 eV": 0.3}, "shares_at_the_fermi_level_percent": {"Ir 5d": 67, "Zn 3d": 2, "the rest": 30}, "states_at_the_fermi_level_per_eV_per_atom_of_its_element": {"Ir 5d": 0.69, "Zn 3d": 0.019}}, "structure": {"cell": {"a": 7.077, "c": 4.477}, "sites": [["Ir", "6h", 0.0369, 0.2462, 0.25], ["Zn", "2c", "1/3", "2/3", 0.25], ["Zn", "6h", 0.4615, 0.3794, 0.25]], "relaxed_in": "r²SCAN", "starting_structure": "a calculated one from the Open Quantum Materials Database"}, "ground_state": {"method": "r²SCAN", "program": "our DFT code", "energy_above_hull_meV_per_atom": 105, "magnetic_order": "none"}, "notes_on_the_results": {"notes": ["Within 1.5 eV of the Fermi level the density of states, per eV and atom and averaged over about 0.1 eV, is highest (1.26) at −0.60 eV. It stays above half of that from −2.18 to −0.12 eV, which reaches beyond those 1.5 eV. Within 1.5 eV of the Fermi level it is lowest (0.19) at +0.25 eV."]}, "run_times": {"this_property": ["Our DFT code, r²SCAN single point with density of states (14 atoms, 288 k-points, 1,815-point k-mesh for the density of states): 27 s on 16 vCPUs (Intel Xeon)."]}}